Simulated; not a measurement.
{"material": "amorphous SiO₂/largely crystalline HfO₂ with an oxide layer of 50% Ga and 50% V", "family": "dipole layers between amorphous silica and largely crystalline hafnia", "design": {"dopant": "V", "codopant": "Ga", "share": 50}, "added_cations_1e14_per_cm2": {"Ga": 3.63, "V": 3.63}, "method": "Learned potentials made this structure. NEP89 quenched the two films, and PET-MAD relaxed them, and then, with every mass set to 25 u, melted the middle of the stack at 5000 K, held it at 3200 K for 4.5 ps, cooled it to 1400 K in 9 ps and then to 100 K, and relaxed it. r²SCAN at 500 eV (PAW, Γ point, dipole correction) then relaxed it for up to 12 steps, towards 0.12 eV/Å. Atoms tagged 0 stayed where the potentials put them, and those tagged 2 moved as one body. The undoped stacks' and crystalline oxides' values were calculated beforehand in the DFT code, with the same PAW files. A threshold shift is the vacuum step of a blank, which is the same stack with a layer of HfO₂, less this stack's.", "check_against_measurements": "This method missed its check: for six elements, differences between mean shifts were 0.32 V off, where 0.25 was allowed and predicting no change gives 0.44. That supports a large change's direction, and not its size. The other quantities are unchecked. No measured shift was compared for Ga. No measured shift was compared for V.", "limits": "There is no silicon channel, gate metal or fixed charge, and the layer was put at the interface by hand. The potentials have no explicit long-range electrostatics. PET-MAD's energies favour large dipoles more than r²SCAN's do, so it probably exaggerates differences between layers. The slab's free faces can set its gap. The melt's height is fixed by an assumed volume for each oxide, which the added thickness mostly repeats.", "note": "This is one small glass. Its step scatters from glass to glass by 0.6 to 1.2 V, depending on the layer, so only the mean of many is a prediction. A state's shares are as the DFT code divides it among the atoms, and another division would give other shares.", "zero_of_the_shifts": "The blank only adds HfO₂ to HfO₂, which should shift nothing, yet its vacuum step lies 0.26 ± 0.05 V from that of the stack with no layer, for an unknown cause. So the zero of these shifts is unsure by about that much, and those from the blank were mostly more negative than the measured ones. This layer's mean shift is negative from the blank and positive from the stack with no layer, so the calculation doesn't show which way it moves a threshold.", "threshold_shift_of_all_cells_V": {"mean": -0.063, "standard_error": 0.073, "cells": 124, "mean_from_the_stack_with_no_layer": 0.216}, "left_out_of_the_mean_because": "the gap was under 0.2 eV", "r2SCAN": {"vacuum_step_hafnia_less_silica_eV": -2.866, "slab_gap_eV": 0.047, "highest_filled_state_shares": {"O": 0.19, "Si": 0.0, "Hf": 0.02, "Ga": 0.03, "V": 0.75}, "lowest_empty_state_shares": {"O": 0.21, "Si": 0.0, "Hf": 0.02, "Ga": 0.03, "V": 0.74}, "threshold_shift_V": 1.17, "largest_force_left_eV_per_angstrom": 1.094, "dopants": {"Ga": {"effective_coordination_number": 4.33, "oxygen_bond_angstrom": 1.904, "share_of_its_oxygens_on_Si": 0.13, "share_of_its_oxygens_on_Hf": 0.67}, "V": {"effective_coordination_number": 3.62, "oxygen_bond_angstrom": 1.734, "share_of_its_oxygens_on_Si": 0.29, "share_of_its_oxygens_on_Hf": 0.41}}, "Si_O_Si_bridges": 42, "oxygens_on_one_Si": 12, "O_O_bonds": 1}, "structure_from_the_learned_potentials": {"cell_angstrom": [10.5, 10.5, 29.0], "elements": "O O O O O Si Si O O O O O O O Si O O Si O O O Si Si Si Si O O Si O O O Si O Si O O O O O O O Si O O O Si O Si O O Si Si O O Si O Si O O Si Si O O O Si O Si O O Si O Si O O O O Hf Hf O Hf Hf O O O O O O O O Hf O O Hf Hf O Hf O Hf Hf O O O Hf O Hf Hf O Hf O Hf O O O O Hf O Hf Hf O Hf O Hf O Hf O O O O O O O O O O O O O O O Hf Hf Hf O O O O O Ga O O O V O Ga O O V O O V Ga O O Ga O O O V", "tags": "000100001100000111100001011101001111100100100110101111101101001110011110211212212211111222212122211111211222112122121222111211122212112221212112111111111111111111111111", "positions_angstrom": [[8.595, 2.858, 5.158], [7.49, 2.323, 7.469], [4.572, 2.184, 7.753], [5.304, 5.764, 10.663], [8.938, 7.068, 8.41], [7.246, 3.088, 6.06], [4.482, 1.883, 6.164], [7.182, 4.684, 6.342], [7.694, 2.952, 11.906], [4.275, 0.414, 9.628], [0.291, 10.341, 7.823], [3.583, 8.041, 5.706], [9.866, 8.601, 6.117], [5.073, 6.066, 6.271], [10.054, 2.414, 5.76], [8.836, 7.9, 15.374], [7.923, 5.611, 16.844], [4.798, 1.926, 9.345], [4.139, 3.219, 10.088], [5.875, 2.416, 5.48], [7.478, 7.368, 6.308], [3.532, 6.531, 6.31], [8.811, 2.454, 8.391], [5.907, 7.024, 9.798], [6.568, 6.095, 6.845], [8.711, 3.508, 9.562], [2.662, 9.238, 10.591], [5.598, 1.565, 14.547], [2.935, 6.519, 7.831], [2.796, 5.272, 10.246], [10.207, 0.818, 5.423], [3.209, 9.513, 6.294], [3.878, 4.444, 12.449], [10.108, 8.597, 11.49], [0.854, 9.026, 12.423], [4.259, 0.666, 14.82], [8.96, 1.116, 9.269], [2.65, 5.409, 5.497], [6.499, 6.269, 8.466], [6.214, 1.93, 10.13], [4.184, 0.282, 5.919], [2.167, 3.931, 6.038], [0.868, 6.08, 8.731], [8.343, 9.506, 7.935], [10.048, 2.59, 7.371], [9.416, 6.294, 9.763], [5.631, 2.593, 15.827], [9.527, 10.202, 8.833], [8.23, 5.576, 10.681], [0.786, 3.398, 5.334], [4.138, 4.638, 10.892], [2.341, 9.577, 12.134], [10.008, 9.536, 10.193], [4.771, 8.151, 9.486], [0.054, 4.038, 13.498], [2.064, 4.099, 7.672], [3.739, 9.4, 9.383], [2.514, 0.633, 12.584], [1.741, 9.798, 5.699], [8.603, 4.022, 11.08], [8.673, 8.107, 7.141], [3.147, 9.31, 7.896], [0.785, 2.546, 13.482], [6.972, 8.0, 10.612], [7.272, 9.034, 11.847], [3.262, 2.797, 5.633], [2.335, 5.307, 8.743], [10.231, 7.122, 10.894], [7.119, 0.136, 11.661], [6.658, 1.707, 11.678], [8.764, 8.755, 12.376], [0.245, 10.005, 6.233], [3.947, 2.595, 23.775], [5.047, 4.381, 18.041], [7.832, 9.49, 19.943], [1.505, 2.594, 23.836], [9.048, 0.69, 19.747], [2.655, 4.344, 23.41], [9.155, 7.843, 21.821], [1.098, 2.612, 18.602], [0.066, 6.093, 22.311], [9.196, 9.598, 23.771], [4.78, 6.085, 20.047], [2.467, 2.554, 20.09], [2.953, 6.242, 16.123], [5.072, 9.637, 20.105], [2.624, 1.407, 17.892], [9.195, 2.598, 23.774], [6.754, 2.596, 23.828], [2.654, 0.843, 23.409], [6.435, 0.846, 22.01], [4.647, 6.46, 13.939], [7.901, 4.345, 23.402], [3.805, 4.201, 19.667], [1.505, 9.592, 23.834], [0.068, 2.595, 22.305], [9.157, 0.852, 21.818], [6.222, 2.585, 17.789], [1.095, 9.477, 18.357], [7.296, 1.242, 19.006], [1.257, 5.119, 13.735], [7.383, 4.008, 18.797], [2.654, 7.842, 23.411], [8.08, 2.491, 16.666], [3.142, 5.003, 14.166], [5.316, 6.096, 22.301], [6.43, 4.346, 22.011], [7.901, 7.844, 23.403], [2.617, 9.344, 16.9], [6.483, 5.9, 18.456], [3.907, 0.846, 21.824], [10.044, 8.23, 17.975], [6.754, 6.096, 23.827], [3.948, 9.598, 23.781], [8.989, 7.8, 19.741], [3.906, 7.85, 21.824], [3.766, 7.991, 19.755], [7.904, 0.846, 23.401], [1.183, 0.844, 22.02], [0.07, 9.593, 22.304], [10.265, 6.11, 20.094], [9.098, 4.485, 19.74], [2.167, 4.466, 18.424], [5.317, 2.595, 22.302], [4.992, 7.868, 18.097], [9.682, 0.594, 15.256], [10.101, 2.605, 20.148], [1.181, 4.346, 22.024], [1.507, 6.093, 23.842], [3.95, 6.096, 23.778], [10.367, 9.486, 20.163], [6.755, 9.596, 23.829], [10.087, 3.893, 17.959], [2.559, 9.722, 19.731], [9.152, 4.351, 21.819], [3.903, 4.349, 21.821], [9.196, 6.095, 23.783], [7.573, 7.73, 18.06], [1.183, 7.84, 22.022], [3.78, 0.916, 19.644], [5.316, 9.596, 22.305], [6.51, 9.656, 18.428], [7.719, 6.136, 20.002], [6.432, 7.846, 22.012], [3.075, 3.098, 14.661], [6.22, 8.606, 13.028], [1.747, 0.886, 15.346], [3.705, 7.842, 16.656], [9.483, 4.081, 14.689], [9.912, 4.174, 12.032], [10.396, 5.076, 9.239], [4.805, 8.111, 13.848], [5.022, 0.635, 17.868], [3.394, 0.508, 16.424], [5.6, 1.927, 12.937], [7.836, 10.177, 17.043], [8.251, 0.863, 15.843], [5.041, 2.574, 19.965], [7.001, 0.701, 14.626], [2.198, 1.708, 13.999], [9.037, 4.122, 16.41], [0.019, 6.139, 16.624], [0.059, 0.779, 18.315], [1.643, 5.969, 17.462], [3.366, 8.703, 13.086], [4.918, 8.58, 15.484], [2.198, 7.384, 18.604], [9.057, 7.154, 16.744]]}, "structure_after_r2SCAN": {"cell_angstrom": [10.5, 10.5, 29.0], "elements": "O O O O O Si Si O O O O O O O Si O O Si O O O Si Si Si Si O O Si O O O Si O Si O O O O O O O Si O O O Si O Si O O Si Si O O Si O Si O O Si Si O O O Si O Si O O Si O Si O O O O Hf Hf O Hf Hf O O O O O O O O Hf O O Hf Hf O Hf O Hf Hf O O O Hf O Hf Hf O Hf O Hf O O O O Hf O Hf Hf O Hf O Hf O Hf O O O O O O O O O O O O O O O Hf Hf Hf O O O O O Ga O O O V O Ga O O V O O V Ga O O Ga O O O V", "tags": "000100001100000111100001011101001111100100100110101111101101001110011110211212212211111222212122211111211222112122121222111211122212112221212112111111111111111111111111", "positions_angstrom": [[8.595, 2.858, 5.158], [7.49, 2.323, 7.469], [4.572, 2.184, 7.753], [5.264, 5.862, 10.64], [8.938, 7.068, 8.41], [7.246, 3.088, 6.06], [4.482, 1.883, 6.164], [7.182, 4.684, 6.342], [7.678, 2.847, 11.807], [4.133, 0.447, 9.656], [0.291, 10.341, 7.823], [3.583, 8.041, 5.706], [9.866, 8.601, 6.117], [5.073, 6.066, 6.271], [10.054, 2.414, 5.76], [8.897, 6.924, 15.026], [7.931, 4.651, 16.658], [4.801, 1.892, 9.329], [4.308, 3.247, 10.066], [5.875, 2.416, 5.48], [7.478, 7.368, 6.308], [3.532, 6.531, 6.31], [8.811, 2.454, 8.391], [5.935, 7.063, 9.764], [6.568, 6.095, 6.845], [8.645, 3.552, 9.493], [2.704, 8.987, 10.511], [5.683, 1.112, 14.35], [2.935, 6.519, 7.831], [2.799, 5.189, 10.239], [10.207, 0.818, 5.423], [3.209, 9.513, 6.294], [4.029, 4.412, 12.426], [10.126, 8.555, 11.469], [0.888, 8.935, 12.381], [4.312, 0.27, 14.555], [8.99, 1.13, 9.281], [2.65, 5.409, 5.497], [6.499, 6.269, 8.466], [6.249, 1.743, 10.017], [4.184, 0.282, 5.919], [2.167, 3.931, 6.038], [0.863, 6.068, 8.71], [8.343, 9.506, 7.935], [10.048, 2.59, 7.371], [9.412, 6.262, 9.763], [5.799, 2.011, 15.69], [9.527, 10.202, 8.833], [8.324, 5.503, 10.774], [0.786, 3.398, 5.334], [4.194, 4.649, 10.871], [2.416, 9.285, 12.065], [9.982, 9.523, 10.195], [4.917, 8.273, 9.405], [0.168, 3.523, 13.327], [2.064, 4.099, 7.672], [3.758, 9.396, 9.364], [2.75, 0.324, 12.423], [1.741, 9.798, 5.699], [8.645, 3.915, 11.051], [8.673, 8.107, 7.141], [3.147, 9.31, 7.896], [0.985, 2.091, 13.271], [7.097, 7.92, 10.538], [7.331, 8.912, 11.816], [3.262, 2.797, 5.633], [2.335, 5.307, 8.743], [10.269, 7.099, 10.843], [7.201, -0.004, 11.541], [6.715, 1.553, 11.559], [8.807, 8.661, 12.388], [0.245, 10.005, 6.233], [4.082, 1.655, 23.535], [5.176, 3.477, 17.857], [8.021, 8.589, 19.671], [1.64, 1.654, 23.596], [9.265, -0.237, 19.498], [2.79, 3.404, 23.17], [9.29, 6.904, 21.581], [1.296, 1.659, 18.344], [0.201, 5.153, 22.071], [9.33, 8.659, 23.532], [4.913, 5.168, 19.856], [2.624, 1.595, 19.859], [2.87, 5.453, 16.105], [5.254, 8.702, 19.867], [2.854, 0.515, 17.636], [9.33, 1.658, 23.534], [6.888, 1.656, 23.589], [2.788, -0.096, 23.169], [6.569, -0.094, 21.771], [4.524, 6.251, 14.377], [8.036, 3.406, 23.163], [3.944, 3.287, 19.434], [1.64, 8.652, 23.594], [0.203, 1.656, 22.066], [9.292, -0.088, 21.578], [6.42, 1.715, 17.577], [1.251, 8.493, 18.117], [7.55, 0.322, 18.732], [1.284, 4.664, 13.64], [7.499, 3.078, 18.687], [2.789, 6.903, 23.172], [8.24, 1.627, 16.427], [3.145, 4.618, 14.154], [5.451, 5.156, 22.061], [6.565, 3.406, 21.772], [8.036, 6.905, 23.164], [2.61, 8.439, 16.605], [6.621, 4.991, 18.194], [4.042, -0.094, 21.584], [10.161, 7.323, 17.725], [6.889, 5.156, 23.587], [4.082, 8.658, 23.541], [9.128, 6.886, 19.464], [4.04, 6.91, 21.584], [3.916, 7.079, 19.482], [8.039, -0.094, 23.161], [1.318, -0.095, 21.78], [0.204, 8.654, 22.065], [10.431, 5.168, 19.885], [9.264, 3.545, 19.491], [2.258, 3.575, 18.285], [5.452, 1.656, 22.062], [5.044, 6.931, 17.797], [9.75, -0.138, 14.862], [10.288, 1.661, 19.952], [1.316, 3.406, 21.784], [1.642, 5.153, 23.602], [4.085, 5.156, 23.538], [10.534, 8.55, 19.959], [6.89, 8.657, 23.589], [10.196, 2.836, 17.768], [2.752, 8.83, 19.46], [9.287, 3.412, 21.579], [4.038, 3.41, 21.582], [9.33, 5.155, 23.543], [7.634, 6.868, 17.837], [1.317, 6.9, 21.783], [3.964, -0.001, 19.372], [5.451, 8.657, 22.066], [6.696, 8.817, 18.136], [7.904, 5.229, 19.729], [6.567, 6.907, 21.772], [3.193, 2.702, 14.57], [6.241, 8.387, 12.908], [1.88, 0.334, 15.167], [3.878, 7.027, 16.25], [9.546, 3.348, 14.453], [10.022, 3.805, 11.874], [10.402, 5.063, 9.202], [4.841, 7.89, 13.781], [5.255, -0.157, 17.709], [3.478, -0.388, 16.062], [5.661, 1.693, 12.818], [7.889, 9.303, 16.635], [8.336, 0.085, 15.514], [5.197, 1.667, 19.805], [7.035, 0.169, 14.34], [2.392, 1.272, 13.894], [9.272, 3.382, 16.204], [-0.011, 5.06, 16.571], [0.254, -0.169, 18.086], [1.608, 5.111, 17.414], [3.321, 8.312, 13.017], [4.932, 8.386, 15.512], [2.218, 6.498, 18.567], [9.037, 6.3, 16.457]]}, "run_times": ["melt and quench of 2 cells with the learned potential PET-MAD, 64 runs (168 atoms): 2,579 to 6,578 s each on 4 vCPUs (AMD EPYC, Intel Xeon).", "r²SCAN relaxation, 128 runs (168 atoms): 126 to 1,663 s each on 16 vCPUs (AMD EPYC, Intel Xeon).", "HSE06 single point, 4 runs (168 atoms): 616 to 1,709 s each on 16 vCPUs (AMD EPYC, Intel Xeon)."]}